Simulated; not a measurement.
{"formula": "Ag2Br4Cl", "space_group": "C2/m", "property": "electric field gradients and quadrupole couplings", "method": {"name": "r²SCAN+rVV10", "program": "dft", "known_error": "In our tests on 74 crystals, 83 quadrupole couplings of various elements lay typically 10% from the measured ones, and within 25% four times in five, though small ones can be far off."}, "notes": ["The gradients are for atoms at rest. Vzz is the tensor's principal value of largest size. A coupling is the size of eQVzz/h, for the isotope's tabulated quadrupole moment Q (Stone, IAEA, INDC(NDS)-0833, 2021). A site's number counts its element's sites in the structure's order."], "caution": "Some of these results are doubtful; see the notes after them.", "values": {"sites": {"Ag1": {"Vzz_1e21_V_per_m2": -4.56, "asymmetry": 0.58}, "Ag2": {"Vzz_1e21_V_per_m2": -3.11, "asymmetry": 0.23}, "Ag3": {"Vzz_1e21_V_per_m2": 1.58, "asymmetry": 0.85}, "Br1": {"Vzz_1e21_V_per_m2": 115, "asymmetry": 0.03, "isotope": "79Br", "quadrupole_coupling_size_MHz": 860, "highest_NQR_line_MHz": 430}, "Br2": {"Vzz_1e21_V_per_m2": 51.5, "asymmetry": 0.22, "isotope": "79Br", "quadrupole_coupling_size_MHz": 384, "highest_NQR_line_MHz": 194}, "Br3": {"Vzz_1e21_V_per_m2": 44.0, "asymmetry": 0.05, "isotope": "79Br", "quadrupole_coupling_size_MHz": 328, "highest_NQR_line_MHz": 164}, "Cl": {"Vzz_1e21_V_per_m2": 17.3, "asymmetry": 0.09, "Vzz_axis": "towards a neighbouring Br", "isotope": "35Cl", "quadrupole_coupling_size_MHz": 34.2, "highest_NQR_line_MHz": 17.1}}}, "structure": {"cell": {"a": 13.166, "b": 7.946, "c": 7.85, "beta": 109.96}, "sites": [["Ag", "2a", 0, 0, 0], ["Ag", "2c", 0, 0, 0.5], ["Ag", "4e", 0.25, 0.25, 0], ["Br", "4i", 0.2728, 0, 0.5396], ["Br", "4i", 0.3545, 0, 0.8735], ["Br", "8j", 0.0502, 0.2265, 0.74], ["Cl", "4i", 0.1999, 0, 0.2003]], "relaxed_in": "r²SCAN+rVV10", "starting_structure": "a calculated one from the Alexandria database"}, "ground_state": {"method": "r²SCAN+rVV10", "program": "dft", "energy_above_hull_meV_per_atom": 37, "magnetic_order": "none"}, "notes_on_the_results": {"notes": ["By Löwdin's projections, Cl's p orbital along the axis of Vzz holds 1.60 electrons, and the two across it 1.91 each on average. These counts move charge from anions to cations, so they compare only between sites with like neighbours, and to about 0.03 electron. In our tests such counts followed large changes of a gradient, but not always those of about 10%.", "At Ag1, Ag2, Ag3, Br1, Br2 and Br3, a coarser mesh of k-points may change the gradient by up to a quarter, or by 0.04 × 10²¹ V/m² where it is small.", "Where the asymmetry is near 1, Vzz's sign and axis say little.", "The remaining notes are on the crystal's structure and ground state.", "The crystal's relaxation began in space group P-1 with 14 atoms in the primitive cell, and ended within 0.03 Å of the higher symmetry of space group C2/m.", "By the formula's charges, there are holes on its Ag or its anions, which r²SCAN+rVV10 may spread too far. So the real crystal may have moments or a gap, as most other salts with such holes do in our calculations."]}, "run_times": {"this_property": ["r²SCAN+rVV10 single point with electric field gradients, 2 runs (14 atoms): 19 s (504 k-points) and 19 s (280 k-points) on 16 vCPUs (AMD EPYC).", "r²SCAN+rVV10 single point (14 atoms, 280 k-points): 44 s on 16 vCPUs (Intel Xeon).", "Together these used 22 vCPU-minutes."]}}